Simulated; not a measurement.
{"formula": "ZnTa2O6", "space_group": "Pbcn", "property": "point defect", "of": {"defect": "N on O's site", "site": ["O", "8d", 0.239, 0.2106, 0.0738]}, "method": {"name": "r²SCAN supercell at one k-point, searched from several starting structures in PBEsol, corrected for its size, and set against HSE06's band edges", "program": "VASP 6.6.1, with our DFT code for the band edges and the permittivity, and pydefect 0.10.1 for the correction", "known_error": "Twenty-four acceptors' levels were 0.26 eV from measured ones on average, and mostly too deep; formation energies were 0.5 eV off for Schottky and Frenkel pairs, nearly all in halides, and a like calculation of neutral oxygen vacancies was 0.8 eV off."}, "notes": ["The remaining notes are on the crystal's structure and ground state.", "In a wide-gap oxide of Ti, V, Nb, Ta, Mo or W, the gap in r²SCAN is typically 0 to 15% below the measured edge of absorption, by our tests."], "caution": "Some of these results are doubtful; see the notes after them.", "structure": {"cell": {"a": 4.707, "b": 17.119, "c": 5.059}, "sites": [["Zn", "4c", 0, 0.1022, 0.25], ["Ta", "4c", 0, 0.444, 0.25], ["Ta", "4c", 0, 0.7802, 0.25], ["O", "8d", 0.2187, 0.4646, 0.5719], ["O", "8d", 0.2299, 0.1286, 0.5987], ["O", "8d", 0.239, 0.2106, 0.0738]], "relaxed_in": "r²SCAN", "starting_structure": "a measured one from the Crystallography Open Database"}, "values": {"host_band_gap_eV": 4.65, "stable_charges": [1, 0, -1], "transition_levels": [{"charges": "+1/0", "above_valence_band_eV": 1.41, "below_conduction_band_eV": 3.24}, {"charges": "0/-1", "above_valence_band_eV": 1.58, "below_conduction_band_eV": 3.07}], "formation_energy_with_fermi_level_at_valence_band_top_eV": {"+1": 1.12, "0": 2.54, "-1": 4.12}, "formation_energy_with_fermi_level_in_mid_gap_eV": 1.79, "growth_for_these_energies": {"favours_the_defect": "most", "chemical_potentials_from_elements_at_0_K_eV": {"N": -1.03, "O": -3.51}, "in_equilibrium_with": ["N₂ gas at 1000 K and 1 bar", "elemental Zn", "solid Ta₂O₅ (structure by analogy)"]}, "unpaired_electrons": {"+1": 2, "0": 1, "-1": 0}, "capture_of_a_carrier": {"charge_before": 0, "captures": "electron", "zero_phonon_line_eV": 3.07, "relaxation_energy_eV": 1.33, "mean_phonon_energy_meV": 57, "huang_rhys_factor": 23.1, "classical_barrier_to_nonradiative_capture_eV": 0.57, "emission_peak_if_radiative_eV": 1.74, "emission_width_at_300_K_eV": 0.73}}, "ground_state": {"method": "r²SCAN", "program": "our DFT code", "energy_above_hull_meV_per_atom": 0, "magnetic_order": "none"}, "notes_on_the_results": {"notes": ["Charges from +1 to −1 were calculated, in a supercell of 144 atoms whose images lie 10.1 Å apart. There, at one mean-value k-point, away from Γ, VASP relaxed 13 defect structures with PBEsol, and then, with r²SCAN, the best at each charge that the defect held. A relaxation stops, often at its first step in the second functional, once it is predicted to gain under 4 meV more in the first or 8 meV in the second, and that gain is counted. One that runs out of steps may have up to 50 meV left. The size correction (after Kumagai and Oba) uses a static permittivity of 27 to 52 by axis. Of three sites it is on the one that is lowest at a charge of −1, by 0.14 and 0.32 eV in PBEsol. Its other charges were started only there, and on another site its levels may differ.", "Aligned by the mean electrostatic potential, HSE06's valence-band top lies 0.80 eV below r²SCAN's, and its conduction-band bottom 0.35 eV above r²SCAN's, whose gap is 3.50 eV with the supercell's settings. These values leave out spin–orbit coupling, which narrows the ground state's gap by 0.09 eV. Unless it is said below, a deep level stays put while those edges move, so its depth changes by that edge's shift.", "At a charge of −1, it has 2 Ta at 1.92 Å and 1 Zn at 2.12 Å, where O had 2 Ta at 1.93 to 1.99 Å and 1 Zn at 2.35 Å. At a charge of 0, with one unpaired electron and 71% of the atoms' spin on one N, it has 2 Ta at 2.04 to 2.08 Å and 1 Zn at 2.14 Å, where O had 2 Ta at 1.93 to 1.99 Å and 1 Zn at 2.35 Å. At a charge of +1, with two unpaired electrons and 68% of the atoms' spin on one N, it has 2 Ta at 2.18 Å and 1 Zn at 2.30 Å, where O had 2 Ta at 1.93 to 1.99 Å and 1 Zn at 2.35 Å.", "At a charge of 0 the defect can capture an electron from the conduction-band bottom, which frees 3.07 eV. The atoms then move, by 3.6 amu^½ Å in mass-weighted distance, and give 1.33 eV to phonons, so the emission peaks at 1.74 eV. Of that relaxation, 0.27 eV is the correction for the cell's size, mostly for the ions' polarisation beyond it. The motion and its forces are only those within the cell. By the forces that set off that motion, the phonons' mean energy is 57 meV, and so the Huang–Rhys factor is 23. That makes the band 0.65 eV wide at half its height in the cold, and 0.73 eV at 300 K. The two states' parabolas cross 0.57 eV up, which is the classical barrier to capture without light. Any error in HSE06's gap passes into these energies. Stiff modes rule the phonons' mean energy, so the Huang–Rhys factor is a lower bound. The electron is taken from its band's edge, though by this method it first traps itself in this crystal, by perhaps 0.28 eV, which would lower the zero-phonon line by as much. In our tests in GaN, this method's emission peaks were 0.15 to 0.9 eV too low.", "N₂ and O₂ are taken as no richer than at 1000 K and 1 bar, and all else is at 0 K. With the Fermi level less than 0.53 eV below the conduction-band bottom its energy is below zero, so it would form until it had pushed the Fermi level back.", "The charge 0 is stable by only 0.08 eV, which is within this method's error, so it may not be stable at all. Each charge's spin was chosen at a k-point that splits degenerate levels, and in PBEsol unless another came close there, so a higher one may be the true one. Only the nearest neighbours are listed, so longer bonds may be left out. In such a compound of Ta, HSE06's gap may be too wide as well as too narrow, and the levels' depths err with it. The edges' error also passes into the formation energies of charged states, and of those with a shallow or localised carrier."]}, "run_times": {"this_property": ["Our DFT code, r²SCAN single point (36 atoms, 24 k-points): 17 s on 4 vCPUs (AMD EPYC).", "Our DFT code, HSE06 single point with band energies (36 atoms, 18 k-points, bands at 5 k-points): 3.6 min on 16 vCPUs (AMD EPYC).", "Our DFT code, r²SCAN single point with band energies (36 atoms, 50 k-points, bands at 4 k-points): 11 s on 16 vCPUs (AMD EPYC).", "Our DFT code, r²SCAN DFPT Γ-point phonons, permittivity and Born charges with their ground state (36 atoms, 24 k-points, further k-points of its own for the field's response): 2.3 min on 16 vCPUs (AMD EPYC).", "pydefect, finite-size charge corrections, 14 runs: 2 to 4 s each on 4 vCPUs, summing to 40 s.", "Its runs, timed or not, include those on the perfect crystal, and any on an element, but not those behind its hull of competing phases."]}}